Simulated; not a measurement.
{"formula": "Ta2Ni3S8", "space_group": "Pbam", "property": "point defect", "of": {"defect": "Mn on Ni's site", "site": ["Ni", "4g", 0.1484, 0.2681, 0]}, "method": {"name": "HSE06 supercell at one k-point, with the atoms held where r²SCAN left them after a search in PBEsol, and corrected for its size", "program": "VASP 6.6.1, with our DFT code for the band gap and the permittivities, and pydefect 0.10.1 for the correction", "known_error": "Twelve levels of V to Ni in five semiconductors, none an oxide or halide, lay 0.2 eV too near the valence band on average and up to 0.75."}, "notes": ["Where Mn has a partly filled d or f shell, its levels are less sure, since its structures and spins come from semilocal functionals, and a hybrid too can misplace such a shell.", "Only the nearest neighbours are listed, so longer bonds may be left out."], "values": {"host_band_gap_eV": 1.09, "stable_charges": [1, 0], "transition_levels": [{"charges": "+1/0", "above_valence_band_eV": 0.46, "below_conduction_band_eV": 0.63}]}, "structure": {"cell": {"a": 10.36, "b": 14.264, "c": 3.327}, "sites": [["Ni", "2a", 0, 0, 0], ["Ni", "4g", 0.1484, 0.2681, 0], ["Ta", "4h", 0.1888, 0.8742, 0.5], ["S", "4g", 0.015, 0.8455, 0], ["S", "4g", 0.2122, -0.0002, 0], ["S", "4h", 0.0788, 0.3604, 0.5], ["S", "4h", 0.2321, 0.7086, 0.5]], "relaxed_in": "r²SCAN", "starting_structure": "a measured one from the Crystallography Open Database"}, "ground_state": {"method": "r²SCAN", "program": "our DFT code", "energy_above_hull_meV_per_atom": 0, "magnetic_order": "none"}, "notes_on_the_results": {"notes": ["Charges from +3 to −3 were calculated, in a supercell of 78 atoms whose images lie 10.0 Å apart. There, at one mean-value k-point, away from Γ, VASP relaxed 40 defect structures with PBEsol, and then, with r²SCAN, the best at each charge that the defect held. A relaxation stops, often at its first step in the second functional, once it is predicted to gain under 4 meV more in the first or 8 meV in the second, and that gain is counted. One that runs out of steps may have up to 50 meV left. The size correction (after Kumagai and Oba) uses a static permittivity of 12.1 to 17.7 by axis. Of two sites it is on the one that is lowest at a charge of +3, by 0.39 eV in PBEsol. Its other charges were started only there, and on another site its levels may differ.", "VASP then ran HSE06 on five of the defect's structures and on the perfect cell, with the atoms held. Those are the states that were stable in r²SCAN or might become so, with any other spin that lay lowest in PBEsol but that neither of the two could hold, and the hybrid hasn't tested any other charge. The valence-band top is the perfect cell's highest level, moved by r²SCAN's step from its k-point to the true top, and the gap of 1.1 eV is HSE06's by our DFT code. These values leave out spin–orbit coupling, which hardly changes the ground state's gap.", "As the Fermi level rises through the gap, the defect's charge goes from +1 to 0. (+1/0) lies 0.46 eV above the valence-band top and 0.63 eV below the conduction-band bottom. No negative state was found to be stable in the gap.", "Counting from the valence-band top, the study from r²SCAN's energies, in the same gap, has (+1/0) at 0.56 eV.", "At a charge of +1, with four unpaired electrons and 86% of the atoms' spin on one Mn, it has 5 S at 2.32 Å, where Ni had 5 S at 2.24 to 2.34 Å. At a charge of 0, with three unpaired electrons and 83% of the atoms' spin on one Mn, it has 5 S at 2.31 to 2.37 Å, where Ni had 5 S at 2.24 to 2.34 Å.", "In HSE06 some of the charge is in a band at a charge of +3, −1 and −3, so those are left out.", "The remaining notes are on the crystal's structure and ground state.", "At its size, the gap in r²SCAN is typically 20 to 40% too narrow, by our tests, and can be under half the real one."]}, "run_times": {"this_property": ["Our DFT code, HSE06 single point with band energies (26 atoms, 32 k-points, bands at 6 k-points): 5.5 min on 32 vCPUs (AMD EPYC).", "Our DFT code, HSE06 single point (26 atoms, 32 k-points): 3.2 min on 32 vCPUs (AMD EPYC).", "Our DFT code, r²SCAN single point with band energies (26 atoms, 40 k-points, bands at 4 k-points): 34 s on 4 vCPUs (AMD EPYC).", "Our DFT code, r²SCAN DFPT Γ-point phonons, permittivity and Born charges with their ground state (26 atoms, 60 k-points, 144-point k-mesh for the density and further k-points of its own for the field's response): 17 s on one H100 GPU.", "pydefect, finite-size charge corrections, 47 runs: 2 to 4 s each on 4 vCPUs, summing to 2.0 min.", "Its runs, timed or not, include those on the perfect crystal, and the semilocal search for the defect's structures."]}}